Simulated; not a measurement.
{"formula": "Ta5W4Mn", "space_group": "P4/mmm", "property": "electric field gradients and quadrupole couplings", "method": {"name": "r²SCAN", "program": "dft", "known_error": "In our tests on 74 crystals, 83 quadrupole couplings of various elements lay typically 10% from the measured ones, and within 25% four times in five, though small ones can be far off."}, "notes": ["The gradients are for atoms at rest. Vzz is the tensor's principal value of largest size. A coupling is the size of eQVzz/h, for the isotope's tabulated quadrupole moment Q (Stone, IAEA, INDC(NDS)-0833, 2021). A site's number counts its element's sites in the structure's order.", "Spin–orbit coupling is left out, which can move the gradients at and beside Ta and W. In our tests it moved some heavy elements' by next to nothing, and Bi's in Bi₂Se₃ by over half.", "We haven't compared a gradient at W1 and W2 with measurement, so the known error doesn't cover it."], "caution": "Some of these results are doubtful; see the notes after them.", "values": {"sites": {"Ta1": {"Vzz_1e21_V_per_m2": 1.29, "asymmetry": 0.0, "isotope": "181Ta", "quadrupole_coupling_size_MHz": 99.2, "highest_NQR_line_MHz": 21.3}, "Ta2": {"Vzz_1e21_V_per_m2": 1.64, "asymmetry": 0.0, "isotope": "181Ta", "quadrupole_coupling_size_MHz": 125, "highest_NQR_line_MHz": 26.9}, "Ta3": {"Vzz_1e21_V_per_m2": null}, "W1": {"Vzz_1e21_V_per_m2": 1.52, "asymmetry": 0.0}, "W2": {"Vzz_1e21_V_per_m2": 3.1, "asymmetry": 0.0}, "Mn": {"Vzz_1e21_V_per_m2": -2.98, "asymmetry": 0.0, "Vzz_axis": "along c", "isotope": "55Mn", "quadrupole_coupling_size_MHz": 23.8, "highest_NQR_line_MHz": 7.13}}}, "structure": {"cell": {"a": 3.192, "c": 16.004}, "sites": [["Ta", "1a", 0, 0, 0], ["Ta", "2g", 0, 0, 0.2039], ["Ta", "2g", 0, 0, 0.4066], ["W", "2h", 0.5, 0.5, 0.1016], ["W", "2h", 0.5, 0.5, 0.3048], ["Mn", "1d", 0.5, 0.5, 0.5]], "relaxed_in": "r²SCAN", "starting_structure": "a calculated one from the Alexandria database"}, "ground_state": {"method": "r²SCAN", "program": "dft", "energy_above_hull_meV_per_atom": 30, "magnetic_order": "none"}, "notes_on_the_results": {"notes": ["In 10²¹ V/m², Vzz comes out as −0.13 (asymmetry 0.00) at Ta3. That isn't given as a value, since it changes much with the k-points.", "By Löwdin's projections, Mn's d orbitals hold 5.94 electrons, and dxy + dx²−y² − (dxz + dyz)/2 − dz² is −0.06, with z along the axis of Vzz. These counts move charge from anions to cations, so they compare only between sites with like neighbours, and to about 0.03 electron. A positive imbalance makes Vzz more positive, but uneven p orbitals, which aren't counted, often outweigh it.", "At Ta1, Ta2, W1 and W2, a coarser mesh of k-points may change the gradient by up to a quarter, or by 0.04 × 10²¹ V/m² where it is small."]}, "run_times": {"this_property": ["r²SCAN single point with electric field gradients (10 atoms, 2,592 k-points): 17 s on 16 vCPUs (AMD EPYC).", "r²SCAN single point with electric field gradients (10 atoms, 1,176 k-points): 36 s on 4 vCPUs (AMD EPYC).", "r²SCAN single point (10 atoms, 512 k-points): 31 s on 4 vCPUs (AMD EPYC).", "Together these used 9.0 vCPU-minutes."]}}